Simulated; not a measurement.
{"formula": "Cs2PaI5F", "space_group": "I4mm", "property": "magnetic ground state among collinear orders", "method": {"name": "r²SCAN+rVV10", "program": "dft", "known_error": "On compounds of Ce, Yb and the actinides in our tests, it told rightly whether a magnet has a net moment or is an antiferromagnet in 29 of 41, and gave moments to 30 of 43 that have no magnetic order. Its competing phases and elements may have used any of our builds. Put on one zero, their energies agreed within 0.13 meV per atom in nine of ten, but about one magnetic run in fifty ended in another state."}, "notes": ["The moments are spins alone, and a site's is that within a sphere whose radius is about 0.4 of its atom's shortest bond.", "The values with spin–orbit coupling rest on a further run, with no atom moved and the spins started along c. All the others leave it out.", "Few compounds of Pa have been made, so a missing competing phase is likelier than usual.", "A partly filled 5f shell has several states in r²SCAN, and a calculation can end in one that is up to 0.1 eV per atom above the lowest, with another gap and another ranking of the magnetic orders.", "The moments on protactinium are the spins alone, without the orbital moment, which opposes the spin and is usually as large or larger. The real moments on protactinium, and their order, may be quite different, or they may vanish.", "r²SCAN puts the filled 5f levels of protactinium too high and the empty ones too low, so the real gap may be much wider than r²SCAN's, as it was by 1.5 to 2 eV in our tests of three dioxides.", "With spin–orbit coupling a gap in r²SCAN+rVV10 is usually too narrow, so it needn't be nearer the real one than the gap without."], "caution": "Some of these results are doubtful; see the notes after them.", "structure": {"cell": {"a": 8.542, "c": 11.087}, "sites": [["Cs", "4b", 0, 0.5, 0], ["Pa", "2a", 0, 0, 0.2427], ["I", "2a", 0, 0, 0.514], ["I", "8c", 0.2533, 0.2533, 0.2514], ["F", "2a", 0, 0, 0.0567]], "relaxed_in": "r²SCAN+rVV10", "starting_structure": "a calculated one from the Alexandria database"}, "values": {"magnetic_order": "antiferromagnetic", "kind_of_order_is_decided_in_this_method": false, "net_moment_μB_per_formula_unit": 0.0, "site_moments_μB": {"Pa": [0.77, -0.77]}, "with_spin_orbit": {"sizes_of_spin_moments_μB": {"Pa": 0.71}}, "without_it_on_the_same_k_points": {"sizes_of_spin_moments_μB": {"Pa": 0.77}}, "list_of_orders": [{"order": "the ground state's order (spins opposed in half of the Pa–Pa pairs at 8.20 Å)", "energy_meV_per_magnetic_atom": -0.3}, {"order": "spins opposed in all of the Pa–Pa pairs at 8.20 Å", "energy_meV_per_magnetic_atom": -0.3}, {"order": "parallel spins", "energy_meV_per_magnetic_atom": 0}, {"order": "no moments", "energy_meV_per_magnetic_atom": 602}]}, "ground_state": {"method": "r²SCAN+rVV10", "program": "dft", "energy_above_hull_meV_per_atom": 48}, "notes_on_the_results": {"notes": ["By their coarse meshes of k-points, the list's energies can be several meV off.", "The magnetic order is undecided, since the lowest states are too close to rank with confidence. One of them has a net moment of 1.0 μB per formula unit, and the values are for another. Spins are opposed in half of the Pa–Pa pairs at 8.20 Å and in all at 8.54 Å. The spins form alternating (110) layers, 6.0 Å apart. With its spins parallel, the net moment is 1.00 μB per formula unit, which counts the spin outside the spheres too. The spins lie 8.2 Å or more apart and hardly couple, so they would be paramagnetic at all but the lowest temperatures.", "This is the lowest state found from four collinear starts. The list's distances and energies, per Pa, are from rougher runs with fewer k-points, on the structure relaxed from parallel spins. With the full k-points, and relaxed only where that promised a gain, this state lies 0.3 meV per Pa below parallel spins. Relaxing this order promised next to no gain, so its structure is the one to which the parallel start relaxed. The gap depends on the order: in r²SCAN+rVV10 and on the same k-points, another state, with a net moment of 1.0 μB per formula unit, has a gap that is 0.06 eV narrower. In the list, the state at +602 is a metal."]}}